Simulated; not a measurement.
{"series": "Capture at the levels of V_Si in 3C-SiC", "what_changes": "the charge", "about": "These values are gathered from the members' own records, and the series may have further members that aren't given here. A pair of members is compared in the methods that have both. The methods disagree on it if two put it in opposite orders, each by more than any stated margin, and it's otherwise too close to tell if one is within that margin. Signs are counted likewise. A percentage is null where the mean size is within the margin. Agreement between methods doesn't show that they're right.", "quantities": [{"quantity": "the level above the valence band, in eV", "methods_and_checks": ["DFT, in supercells of 120 to 224 sites, with the screened hybrid HSE06, r²SCAN with 1/ε∞ of exact exchange (DD-r²SCAN), the middle-range hybrid HISS and plain r²SCAN. Each has its own band edges and its own curves, along the line between the two charges' minima. A small v is a vacancy. HSE06's levels passed their lab check, missing 55 measured ones, mostly in Si, Ge and GaN, by 0.13 eV on average (10% of the gap), while HISS's and r²SCAN's failed it. HSE06's differences within a host missed by 0.14 eV, nearly their own mean size, its only three in oxides were about 0.4 eV too shallow, and no gate oxide or silicon nitride was checked."], "members": [{"member": "(+1/0)", "HSE06": 1.16, "DD-r²SCAN": 1.3, "HISS": 1.12, "r²SCAN": 1.07}, {"member": "(0/-1)", "note": "It's outside the gap in r²SCAN.", "HSE06": 2.07, "DD-r²SCAN": 2.15, "HISS": 2.11, "r²SCAN": 1.84}], "agreement": {"margin": 0.03, "all methods": {"on_each_member's_sign": {"agree": 2, "disagree": 0}, "on_each_pair's_order": {"disagree": 0}}, "DD-r²SCAN against HSE06": {"on_each_member's_sign": {"agree": 2, "disagree": 0}, "on_each_pair's_order": {"disagree": 0}, "mean_difference": 0.11, "mean_absolute_difference_as_percent_of_the_mean_size": 6.8, "mean_absolute_difference_in_changes_between_members_as_percent_of_their_mean_size": 6.6}, "HISS against HSE06": {"on_each_member's_sign": {"agree": 2, "disagree": 0}, "on_each_pair's_order": {"disagree": 0}, "mean_difference": 0.0, "mean_absolute_difference_as_percent_of_the_mean_size": 2.5, "mean_absolute_difference_in_changes_between_members_as_percent_of_their_mean_size": 8.8}, "r²SCAN against HSE06": {"on_each_member's_sign": {"agree": 2, "disagree": 0}, "on_each_pair's_order": {"disagree": 0}, "mean_difference": -0.16, "mean_absolute_difference_as_percent_of_the_mean_size": 9.9, "mean_absolute_difference_in_changes_between_members_as_percent_of_their_mean_size": 15.4}}}, {"quantity": "the mean of the two charges' relaxation energies, in eV", "methods_and_checks": ["DFT, in supercells of 120 to 224 sites, with the screened hybrid HSE06, r²SCAN with 1/ε∞ of exact exchange (DD-r²SCAN), the middle-range hybrid HISS and plain r²SCAN. Each has its own band edges and its own curves, along the line between the two charges' minima. A small v is a vacancy. These missed their lab check: 20 in HSE06, mostly in GaN, were too large by 0.17 eV on average (53% of their mean), as an offset and not a factor, though changes within a host were good to 28%."], "members": [{"member": "(+1/0)", "DD-r²SCAN": 0.36, "r²SCAN": 0.31}, {"member": "(0/-1)", "HSE06": 0.37, "DD-r²SCAN": 0.37, "HISS": 0.42, "r²SCAN": 0.29}]}, {"quantity": "the classical barrier to capturing an electron, in eV, where the level is in the gap and the curves give one under 2.5", "methods_and_checks": ["DFT, in supercells of 120 to 224 sites, with the screened hybrid HSE06, r²SCAN with 1/ε∞ of exact exchange (DD-r²SCAN), the middle-range hybrid HISS and plain r²SCAN. Each has its own band edges and its own curves, along the line between the two charges' minima. A small v is a vacancy. These missed their lab check: half of 16 in HSE06 were 0.12 to 2.3 eV where the measured activation energy is under 0.09, so a high one doesn't show that the real capture is slow."], "members": [{"member": "(+1/0)", "note": "HISS's rests on an extended curve.", "r²SCAN": 0.09}, {"member": "(0/-1)", "HSE06": 0.03, "DD-r²SCAN": 0.01, "HISS": 0.03}]}, {"quantity": "the classical barrier to capturing a hole, in eV, where the level is in the gap and the curves give one under 2.5", "methods_and_checks": ["DFT, in supercells of 120 to 224 sites, with the screened hybrid HSE06, r²SCAN with 1/ε∞ of exact exchange (DD-r²SCAN), the middle-range hybrid HISS and plain r²SCAN. Each has its own band edges and its own curves, along the line between the two charges' minima. A small v is a vacancy. These missed their lab check: half of 16 in HSE06 were 0.12 to 2.3 eV where the measured activation energy is under 0.09, so a high one doesn't show that the real capture is slow."], "members": [{"member": "(+1/0)"}, {"member": "(0/-1)", "note": "HSE06's and HISS's rest on an extended curve."}]}]}